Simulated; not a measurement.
{"material": "rutile TiO₂ with 2 Al for Ti and 1 O vacancy in 8 formula units, in the lowest arrangement found, as a (101) film clamped to the lattice of MoO₂", "wanted": "its permittivity, soft modes and gap, as a capacitor's dielectric", "series": ["rutile TiO₂ with n times 2 Al for Ti and 1 O vacancy, in the lowest arrangement found, as a (101) film clamped to the lattice of MoO₂: the share changes", "rutile TiO₂ with 2 Al for Ti and 1 O vacancy in 8 formula units, in the lowest arrangement found, as a (hkl) film clamped to the lattice of MoO₂: the film's plane changes", "rutile TiO₂ with 2 Al for Ti and 1 O vacancy in 8 formula units, in the lowest arrangement found, as a (101) film clamped to the lattice of an electrode: the electrode changes", "rutile TiO₂ with 2 Al for Ti and 1 O vacancy in 8 formula units, in the lowest arrangement found, as a (101) film strained towards the lattice of MoO₂: the share of the misfit changes", "rutile TiO₂ with 2 M for Ti and 1 O vacancy in 8 formula units, in the lowest arrangement found, as a (101) film clamped to the lattice of MoO₂: M changes"], "method": "Plane-wave PAW DFT in VASP 6.6.1 (a patched build, r10), at 0 K and without spin, in a neutral periodic cell, Ti₆Al₂O₁₅. It has a cutoff of 600 eV, mostly the GW potentials, a correction for Pulay stress, and 16 k-points, moved a quarter of a step off Γ. The learned potential PET-MAD relaxed all 16 distinct arrangements of the added and missing atoms, and the film keeps the stress-free cell's. It then searched for distortions from 33 shaken starts, and PBEsol relaxed its lowest 2 minima and went on from the lowest. The arrangements had two searches, of which the second and longer favoured symmetric ones, and replaced the first only if PBEsol put it 3 meV per formula unit lower. As the cell repeats, its added Al atoms form endless sheets of sites under 4.7 Å apart. Each functional relaxed the atoms and the lattice itself, and went on downhill wherever a vibration at Γ was unstable, alone or with a strain, whose stiffness was taken from the learned potential. So only distortions with this cell's period were tried. The film is a bulk cell with no surfaces, which can stretch and shear out of its plane. Its strain is counted from the stress-free cell's lattice in the same functional, with the shear that its dopants' order gives it, and is positive in tension. The electrode gives only its lattice, which is relaxed in that functional without spin, in a cell that lets its Mo atoms pair. The misfit is between the two crystals' lattices, each averaged to its ideal phase's symmetry. Force constants are by central differences: along all 66 directions in PBEsol, and along the soft and polar ones (9 in r²SCAN+rVV10 and 11 in the LDA) in the others, with PBEsol's between the rest. Optical permittivities and Born charges are by perturbation theory, which VASP doesn't have for meta-GGAs. So each permittivity that is labelled r²SCAN+rVV10 has that functional's structure and forces, but PBEsol's optical part and Born charges on that structure. For fields of 1 MV/cm, the atoms are relaxed at fixed strain under the field's forces on their zero-field Born charges, with the symmetry that the field leaves. Gaps are on a finer mesh through Γ. A hybrid's is for the r²SCAN+rVV10 structure, as PBEsol's gap there plus the hybrid's change from it on a coarse mesh. The dielectric-dependent hybrid is PBE0 with its share of exact exchange set to 1 over PBEsol's mean optical permittivity there.", "definitions": "Permittivities are relative and at fixed strain, for one domain with classical ions at 0 K, and have no part from moving walls, hopping defects or carriers. a, b and c are the conventional axes of the ideal rutile structure, as this cell deforms them. Where it shears them, values along a, b and c are along the three perpendicular directions that lie nearest to them. A mean is a third of the trace. A numerical range is for every force constant being 0.1 eV/Å² stiffer or softer, and a permittivity is given as over a value where a direction that carries a dipole is too flat to resolve. The permittivity between two fields is the change in electric displacement over the change in field, each applied to the relaxed cell. An axis's soft mode is the lowest transverse vibration that gives at least a tenth of the ions' permittivity along it, or else the one that gives most. Where several give about a tenth, a slight change in the forces can change which that is. Even with no strain, a film's plane can split equal vibrations, and so their share. A negative frequency is an imaginary one. A polar distortion is one that allows a polarisation which the ions on their ideal sites wouldn't, and may be only a dopant's off-centring. Shifts are from the nearest ideal sites, less the anions' mean shift. Their polarisation has no part from the electrons, and includes that of the atoms that move around a dopant or vacancy, which isn't ferroelectricity. Space groups hold within 0.012 Å, and coordinations are Hoppe's effective ones. A cell's framework is the bonds of the cations on Ti's sites, up to 1.3 times each one's mean length. The cell counts as its phase while it keeps most of the ideal framework's bonds, gains few others, and keeps roughly its shape, so it may be tilted, distorted, or rebuilt around a dopant.", "known_errors": ["Against measurements, where the first method is judged by marks that were set beforehand. In these checks alone, a cell with any polar distortion counts as having a 1/ε of 0, since none of the measured crystals is ferroelectric.", "1/ε of rutile, anatase, SnO₂ and GeO₂ at room temperature, in r²SCAN+rVV10, PBEsol and the LDA: 7 values are off by a mean 27%, 31% and 21%, or with signs −23%, −31% and −19% (mark 20%). That misses.", "1/ε of rutile, titanates and BaZrO₃ under 50 K, in r²SCAN+rVV10, PBEsol and the LDA: 6 values are off by a mean 32%, 49% and 31%, or with signs −27%, −49% and −2.7% (mark 20%). That misses.", "1/ε between undoped oxides or their axes, in r²SCAN+rVV10, PBEsol and the LDA: 20 changes are off by 23%, 24% and 26% of their mean size (mark 50%); the sign is right in 20, 20 and 20 of 20 (mark 80%). That passes. Scored again afterwards, with each polar cell's own permittivity: 20 changes are off by 24%, 26% and 26% of their mean size; the sign is right in 20, 19 and 20 of 20.", "1/ε with doping or alloying, in rutile, perovskites and MgO, where Al in rutile has only a sign, in r²SCAN+rVV10, PBEsol and the LDA: 7 changes are off by 132%, 122% and 136% of their mean size (mark 50%); the sign is right in 8, 5 and 7 of 10 (mark 80%). That misses. Scored again afterwards, with each polar cell's own permittivity: 7 changes are off by 62%, 72% and 63% of their mean size; the sign is right in 8, 6 and 7 of 10.", "Anatase's soft mode under strain, with no measurement on strained rutile, in r²SCAN+rVV10, PBEsol and the LDA: 3 changes are off by 113%, 121% and 62% of their mean size (mark 50%); the sign is right in 3, 3 and 3 of 3 (mark 100%). That misses.", "SrTiO₃'s permittivity between ±1 MV/cm at room temperature, from a fit that is probably extrapolated, and which of two directions in rutile a field lowers more, in r²SCAN+rVV10, PBEsol and the LDA: 1 value is off by 39%, 54% and 17%, or with signs 39%, 54% and 17% (mark 30%); the sign is right in 1, 1 and 1 of 1 (mark 100%). That misses.", "Undoped oxides' soft modes at room temperature, in r²SCAN+rVV10, PBEsol and the LDA: 11 values are off by a mean 17%, 27% and 15%, or with signs −14%, −27% and −9% (mark 15%). That misses.", "Lattice constants from rutile to RuO₂, IrO₂ and SnO₂, in r²SCAN+rVV10, PBEsol and the LDA: 6 changes are off by 10%, 17% and 16% of their mean size (mark 20%); the sign is right in 6, 6 and 6 of 6 (mark 100%). That passes.", "Undoped oxides' lattice constants at room temperature, in r²SCAN+rVV10, PBEsol and the LDA: 12 values are off by a mean 0.2%, 0.3% and 1.2%, or with signs −0.2%, −0.3% and −1.2% (mark 0.5%). That passes.", "Undoped oxides' optical permittivity, which for the first method is PBEsol's on its structure, in r²SCAN+rVV10, PBEsol and the LDA: 7 values are off by a mean 15%, 16% and 15%, or with signs 15%, 16% and 15% (mark 10%). That misses.", "Undoped oxides' gaps, mostly optical ones, in HSE06, the dielectric-dependent hybrid, r²SCAN+rVV10, PBEsol and the LDA: 18 values are off by a mean 8%, 6%, 29%, 42% and 40%, or with signs −2.6%, 3.0%, −29%, −42% and −40% (mark 10%); 11 changes are off by 38%, 20%, 38%, 48% and 43% of their mean size (mark 50%); the sign is right in 10, 11, 10, 9 and 10 of 11 (mark 80%). That passes.", "Undoped rutile TiO₂ is much too soft here. Its permittivity in r²SCAN+rVV10 is about 270 along a and 440 along c, against a measured 90 and 167 at room temperature, and 115 and 251 at 4 K (Samara and Peercy). So it probably turns polar too readily with strain or dopants. In PBEsol even the stress-free crystal distorts, by its vibration at (½, ½, ¼), which the real one doesn't.", "A ferroelectric cell's permittivity is that of one frozen domain. So a dopant or strain that makes it more polar can lower it here, and yet raise it at room temperature, by bringing the Curie point nearer. No such permittivity has a check against measurements.", "A finer k-mesh moved a soft mode's force constant by up to 0.1 eV/Å² in rutile, anatase and SrTiO₃, which is about 3% of a permittivity of 100, and 30% of one of 1,000. Equivalent axes can differ by as much. Four cases were repeated whole on finer meshes, which moved their gaps by under 1%.", "In the first 63 repeats in Quantum ESPRESSO, with other potentials, PBEsol's 1/ε differed by a median 3%. Soft crystals differed more: KTaO₃'s permittivity was about 330 here and 2,500 there, and BaO's 109 and 75.", "A doped cell is one arrangement, and not an average over them. So the arrangement, and the cell's shape, can decide the sign of a change, and of a trend with the share.", "The learned potential slightly favours polar forms. Of the first 135 cells that were searched again from another seed, two ended lower, by 1 and 4 meV per formula unit. "], "doubts": ["Some of these results are doubtful; see the notes after them."], "static_permittivity_normal_to_the_film": {"r²SCAN+rVV10": 66.8, "PBEsol": 76.8, "LDA": 66.7}, "static_permittivity_along_a_b_c": {"r²SCAN+rVV10": [35.9, 41.8, 103], "PBEsol": [35.7, 41.8, 118], "LDA": [32.1, 36.7, 102]}, "mean_static_permittivity": {"r²SCAN+rVV10": 60.4, "PBEsol": 65.2, "LDA": 56.9}, "principal_static_permittivities": {"r²SCAN+rVV10": [17.2, 45.2, 119], "PBEsol": [17.2, 45.8, 133], "LDA": [18.8, 39.7, 112]}, "optical_permittivity_along_a_b_c": {"PBEsol on the r²SCAN+rVV10 structure": [4.99, 5.21, 6.31], "PBEsol": [4.97, 5.17, 6.27], "LDA": [5.07, 5.3, 6.38]}, "normal to the film": {"static_permittivity's_numerical_range": {"r²SCAN+rVV10": [64.2, 69.7], "PBEsol": [73.3, 80.8], "LDA": [64.4, 69.4]}, "permittivity_between_fields_of_±1_MV_per_cm": {"r²SCAN+rVV10": 65.2, "PBEsol": 73.6, "LDA": 64.8}, "polarisation_gained_in_each_field_uC_per_cm2": {"r²SCAN+rVV10": [5.55, 5.82], "PBEsol": [6.14, 6.71], "LDA": [5.57, 5.73]}, "energy_stored_in_each_field_J_per_cm3": {"r²SCAN+rVV10": [2.7, 2.89], "PBEsol": [2.97, 3.29], "LDA": [2.72, 2.82]}}, "soft_mode_along_a_b_c_per_cm": {"r²SCAN+rVV10": [96, 96, 96], "PBEsol": [94, 94, 94], "LDA": [220, 106, 117]}, "its_share_of_the_ions'_permittivity": {"r²SCAN+rVV10": [0.18, 0.21, 0.12], "PBEsol": [0.15, 0.18, 0.12], "LDA": [0.28, 0.11, 0.51]}, "the_cell's_lowest_and_highest_optical_vibration_per_cm": {"PBEsol": [69, 844]}, "gap_eV": {"r²SCAN+rVV10": 2.63, "PBEsol": 2.25, "LDA": 2.19, "HSE06": 3.85, "dielectric-dependent hybrid": 3.95}, "dielectric-dependent_hybrid's_share_of_exact_exchange": 0.182, "space_group": {"r²SCAN+rVV10": "P1, whose arrangement is itself polar", "PBEsol": "P1, whose arrangement is itself polar", "LDA": "P1, whose arrangement is itself polar"}, "a_b_c_A": {"r²SCAN+rVV10": [4.614, 4.849, 2.911], "PBEsol": [4.625, 4.847, 2.906], "LDA": [4.572, 4.815, 2.886]}, "angles_deg": {"r²SCAN+rVV10": [88.8, 92.7, 87.7], "PBEsol": [88.7, 92.5, 87.4], "LDA": [88.9, 93.0, 87.8]}, "volume_per_formula_unit_A3": {"r²SCAN+rVV10": 32.49, "PBEsol": 32.49, "LDA": 31.69}, "mean_polar_shift_of_Ti_along_a_b_c_A": {"r²SCAN+rVV10": [-0.08, -0.083, 0.042], "PBEsol": [-0.083, -0.085, 0.045], "LDA": [-0.07, -0.075, 0.043]}, "polarisation_of_the_ions'_shifts_by_formal_charges_uC_per_cm2": {"r²SCAN+rVV10": 20.8, "PBEsol": 21.5, "LDA": 19.5}, "as_a_film": {"normal_along_a_b_c": [0.54, -0.02, 0.84], "electrode's_a_c_A": {"r²SCAN+rVV10": [4.848, 2.781], "PBEsol": [4.846, 2.773], "LDA": [4.814, 2.758]}, "strain_of_a_c_that_sets_the_plane_percent": {"r²SCAN+rVV10": [6.94, -5.85], "PBEsol": [6.54, -5.91], "LDA": [6.89, -5.78]}, "mean_stress_in_the_plane_GPa": {"r²SCAN+rVV10": 12.3, "PBEsol": 10.5, "LDA": 12.7}, "energy_over_the_stress-free_cell_meV_per_formula_unit": {"r²SCAN+rVV10": 138.2, "PBEsol": 110.8, "LDA": 136.9}}, "what_explains_them_in_r²SCAN+rVV10": {"by_element": {"Al": {"mean_bond_A": 1.897, "shortest_bond_A": 1.775, "coordination": 5.2, "largest_shift_A": 0.29, "mean_PBEsol_born_charge_along_a_b_c_e": [3.34, 3.53, 3.58]}, "Ti": {"mean_bond_A": 1.928, "shortest_bond_A": 1.734, "coordination": 4.9, "largest_shift_A": 0.49, "mean_PBEsol_born_charge_along_a_b_c_e": [4.51, 4.77, 6.26]}, "O": {"largest_shift_A": 0.29, "mean_PBEsol_born_charge_along_a_b_c_e": [-2.25, -2.38, -2.98]}}, "framework's_bonds": {"ideal": 45, "lost": 0, "new": 0}, "cations_on_the_sites_beside_each_anion_vacancy": ["Al Ti Ti"], "valence_edge": {"over_the_mean_potential_at_the_oxygen_cores_eV": 122.53, "elements'_shares": {"O": 0.96}}, "conduction_edge": {"over_the_mean_potential_at_the_oxygen_cores_eV": 125.17, "elements'_shares": {"Ti": 0.89, "O": 0.09}}}, "changes": {"from": "rutile TiO₂ with 2 Al for Ti and 1 O vacancy in 8 formula units, in the lowest arrangement found, as a (101) film at 0% biaxial strain", "1000 over the static permittivity normal to the film": {"r²SCAN+rVV10": -2.0, "PBEsol": -1.9, "LDA": -2.1, "methods_agree_on_the_sign": "yes"}, "1000 over the mean static permittivity": {"r²SCAN+rVV10": -7.2, "PBEsol": -6.8, "LDA": -5.5, "methods_agree_on_the_sign": "yes"}, "the permittivity between fields of ±1 MV/cm normal to the film": {"r²SCAN+rVV10": 7.1, "PBEsol": 7.8, "LDA": 6.8, "methods_agree_on_the_sign": "yes"}, "the gap, in eV": {"r²SCAN+rVV10": 0.06, "PBEsol": 0.08, "LDA": 0.05, "HSE06": 0.05, "dielectric-dependent hybrid": 0.17, "methods_agree_on_the_sign": "yes"}}, "r²SCAN+rVV10_structure": {"cell_A": [[4.682, 4.966, 0.157], [4.538, -4.73, 0.121], [-4.154, -0.23, -5.942]], "fractional_positions": {"Al": "0.3735 0.8680 0.7360; 0.8723 0.3923 0.7887", "Ti": "0.1030 0.6285 0.2621; 0.3303 0.2534 0.5055; 0.5806 0.1029 0.2035; 0.9730 0.9984 0.9992; 0.7220 0.7537 0.5024; 0.4551 0.4954 0.9901", "O": "0.3730 0.1785 0.7433; 0.3870 0.5618 0.7371; 0.0698 0.7462 0.5096; 0.4532 0.7605 0.5060; 0.1359 0.3179 0.2591; 0.1409 0.9422 0.2630; 0.1809 0.4940 0.9776; 0.8829 0.0777 0.7511; 0.8704 0.6843 0.7616; 0.6076 0.2514 0.5133; 0.6149 0.4296 0.2524; 0.3035 0.9854 0.9816; 0.6883 0.0043 0.9931; 0.6213 0.8206 0.2430; 0.8157 0.5030 0.0206"}}, "notes_on_the_results": {"doubts": ["Since the film keeps the shear of its dopants' order, lengths in its plane differ by up to 1.3% in r²SCAN+rVV10 from those of an unsheared film on that electrode, whose permittivity could differ by tens of percent.", "In r²SCAN+rVV10, PBEsol and the LDA the cell is polar, so its permittivity may be a frozen ferroelectric's, and far from that at room temperature."]}, "run_times": ["a search with the learned potential PET-MAD, 3 runs (12 to 23 atoms): 35 to 105 s each on 16 vCPUs (AMD EPYC, Intel Xeon).", "a search with the learned potential PET-MAD (23 atoms): 110 s on 32 vCPUs (Intel Xeon).", "PBEsol relaxation in VASP, 11 runs (12 to 23 atoms): 113 to 336 s each on 16 vCPUs (AMD EPYC, Intel Xeon).", "PBEsol forces on displaced atoms in VASP, 16 runs (23 atoms): 676 to 1,400 s each on 16 vCPUs (AMD EPYC, Intel Xeon).", "r²SCAN+rVV10 relaxation in VASP, 3 runs (12 to 23 atoms): 631 to 969 s each on 16 vCPUs (AMD EPYC, Intel Xeon).", "PBEsol permittivity and Born charges by perturbation theory in VASP, 3 runs (23 atoms): 896 to 1,410 s each on 16 vCPUs (AMD EPYC).", "r²SCAN+rVV10 forces on displaced atoms in VASP, 10 runs (23 atoms): 610 to 918 s each on 16 vCPUs (AMD EPYC).", "r²SCAN+rVV10 relaxation under constant forces in VASP, 2 runs (23 atoms): 1,017 to 1,095 s each on 16 vCPUs (Intel Xeon).", "r²SCAN+rVV10 levels on a fine mesh in VASP (23 atoms): 647 s on 16 vCPUs (Intel Xeon).", "PBEsol relaxation under constant forces in VASP, 2 runs (23 atoms): 310 to 327 s each on 16 vCPUs (AMD EPYC).", "PBEsol levels on a fine mesh in VASP, 3 runs (23 atoms): 188 to 306 s each on 16 vCPUs (AMD EPYC, Intel Xeon).", "LDA relaxation in VASP, 3 runs (12 to 23 atoms): 231 to 377 s each on 16 vCPUs (AMD EPYC, Intel Xeon).", "LDA forces on displaced atoms in VASP, 6 runs (23 atoms): 158 to 824 s each on 16 vCPUs (AMD EPYC, Intel Xeon).", "LDA permittivity and Born charges by perturbation theory in VASP (23 atoms): 649 s on 16 vCPUs (AMD EPYC).", "LDA relaxation under constant forces in VASP, 2 runs (23 atoms): 292 to 334 s each on 16 vCPUs (AMD EPYC).", "LDA levels on a fine mesh in VASP (23 atoms): 195 s on 16 vCPUs (AMD EPYC).", "HSE06 single point in VASP, 2 runs (23 atoms): 455 to 759 s each on 32 vCPUs (AMD EPYC).", "dielectric-dependent hybrid single point in VASP (23 atoms): 488 s on 32 vCPUs (AMD EPYC)."]}